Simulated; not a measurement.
{"formula": "Cu2HgSnSe2S2", "space_group": "C2", "property": "Seebeck coefficient against doping and temperature", "of": {"carriers": "electrons"}, "method": {"name": "Boltzmann equation at a constant relaxation time, on HSE06's bands with spin–orbit coupling, as our own script fitted them to its levels and r²SCAN's", "program": "The DFT code and BoltzTraP2 26.3.1", "known_error": "In our tests on five undoped semimetals at 300 K, it had the wrong sign in two, and missed the measured coefficients by 8 to 79 μV/K, while it gave another, Fe₂VAl, a false gap of about 1 eV. In later tests with the DFT code on ScAs and WSi₂, whose bands overlap by over 1 eV, it had the right signs, and missed their small coefficients by up to 7 μV/K. In our tests on 16 doped crystals with gaps under 1 eV in r²SCAN, it missed 66 measured coefficients by 20 μV/K in the median, and nine in ten by under 70."}, "notes": ["BoltzTraP2 interpolated the bands from 408 k-points that symmetry leaves distinct, and misses further points near the edges by about 4 meV.", "The undoped values hang on the gap, and the coefficient above all on the assumption that electrons and holes have the same relaxation time. At 300 K they hold only for a perfect crystal, since a real one's defects can outnumber so few carriers. At 300 K the coefficient can be tens of μV/K off, since the sums count no state over 18 kT from the Fermi level.", "Each mass is that of one parabolic band with as many electrons and the same conductivity or Seebeck coefficient. Those are of the electrons alone, and count the undoped crystal's own among them.", "The values without an axis are for grains of all orientations side by side. In so low a symmetry the axes are the conductivity's principal ones, which are found anew at each doping and temperature.", "While one sign of carrier conducts, the coefficient depends on how the relaxation time changes with energy, and not on its length. The second set of values has scattering in proportion to the density of states, which in doped crystals missed measurements by more, nearly always falling short, and sometimes had the wrong sign.", "Doping only moves the Fermi level in the static crystal's bands, which is crude at 10²¹ per cm³. Phonon drag and polarons are left out, and whether the crystal can be so doped or so heated isn't calculated.", "The remaining notes are on the crystal's structure and ground state.", "r²SCAN puts Cu's and Ag's filled d levels too high, so such a compound's gap is typically 0.6 to 1.1 eV too narrow, and can close."], "caution": "Some of these results are doubtful; see the notes after them.", "values": {"net_doping_per_cm3": [1e+18, 1e+19, 1e+20, 1e+21], "seebeck_coefficient_microvolt_per_K": {"300 K": [-178, -64, null, null], "600 K": [-272, -120, null, null], "900 K": [-226, -167, -80, null]}, "seebeck_coefficient_with_scattering_by_density_of_states_microvolt_per_K": {"300 K": [-121, -23, null, null], "600 K": [-202, -56, null, null], "900 K": [-213, -90, 6, null]}, "seebeck_coefficient_by_axis_microvolt_per_K": {"best conducting": {"300 K": [-176, -62, null, null], "600 K": [-269, -118, null, null], "900 K": [-225, -165, -79, null]}, "second": {"300 K": [-178, -64, null, null], "600 K": [-273, -121, null, null], "900 K": [-225, -168, -80, null]}, "third": {"300 K": [-181, -64, null, null], "600 K": [-275, -121, null, null], "900 K": [-229, -168, -80, null]}}, "conductivity_over_relaxation_time_1e18_per_ohm_m_s": {"300 K": [0.3, 2.2, null, null], "600 K": [0.26, 2.1, null, null], "900 K": [0.4, 1.9, 12, null]}, "conductivity_over_relaxation_time_by_axis_1e18_per_ohm_m_s": {"best conducting": {"300 K": [0.33, 2.4, null, null], "600 K": [0.28, 2.2, null, null], "900 K": [0.43, 2.0, 12, null]}, "second": {"300 K": [0.29, 2.2, null, null], "600 K": [0.25, 2.0, null, null], "900 K": [0.39, 1.9, 11, null]}, "third": {"300 K": [0.28, 2.1, null, null], "600 K": [0.24, 2.0, null, null], "900 K": [0.38, 1.8, 11, null]}}, "undoped_seebeck_coefficient_microvolt_per_K": {"300 K": -623, "600 K": -292, "900 K": -183}, "undoped_seebeck_coefficient_with_scattering_by_density_of_states_microvolt_per_K": {"300 K": -805, "600 K": -382, "900 K": -244}, "undoped_seebeck_coefficient_by_axis_microvolt_per_K": {"best conducting": {"300 K": -587, "600 K": -283, "900 K": -182}, "second": {"300 K": -623, "600 K": -288, "900 K": -178}, "third": {"300 K": -667, "600 K": -306, "900 K": -189}}, "undoped_conductivity_over_relaxation_time_1e18_per_ohm_m_s": {"300 K": 9.6e-05, "600 K": 0.033, "900 K": 0.3}, "undoped_conductivity_over_relaxation_time_by_axis_1e18_per_ohm_m_s": {"best conducting": {"300 K": 0.00011, "600 K": 0.037, "900 K": 0.32}, "second": {"300 K": 9.2e-05, "600 K": 0.032, "900 K": 0.29}, "third": {"300 K": 8.6e-05, "600 K": 0.031, "900 K": 0.28}}, "undoped_carriers_of_each_sign_per_cm3": {"300 K": 260000000000000.0, "600 K": 1.1e+17, "900 K": 1.2e+18}, "fermi_level_above_the_conduction_band_bottom_eV": {"300 K": [0.03, 0.17, null, null], "600 K": [-0.03, 0.15, null, null], "900 K": [-0.06, 0.11, 0.48, null]}, "conductivity_mass_in_electron_masses": {"300 K": [0.093, 0.13, null, null], "600 K": [0.11, 0.14, null, null], "900 K": [0.13, 0.15, 0.24, null]}, "seebeck_mass_in_electron_masses": {"300 K": [0.079, 0.1, null, null], "600 K": [0.09, 0.1, null, null], "900 K": [0.1, 0.11, 0.2, null]}, "highest_power_factor_over_relaxation_time_1e10_W_per_m_K2_s": {"300 K": 1.0, "600 K": 3.0, "900 K": 7.7}, "doping_at_that_power_factor_per_cm3": {"300 K": 2e+18, "600 K": 9e+18, "900 K": 1e+20}, "seebeck_coefficient_at_that_power_factor_microvolt_per_K": {"300 K": -133, "600 K": -124, "900 K": -79}, "with_a_coefficient_of_at_least_100_microvolt_per_K": {"highest_power_factor_over_relaxation_time_1e10_W_per_m_K2_s": {"900 K": 5.9}, "doping_at_that_power_factor_per_cm3": {"900 K": 4e+19}, "seebeck_coefficient_at_that_power_factor_microvolt_per_K": {"900 K": -101}}, "gap_of_these_bands_eV": 0.49}, "structure": {"cell": {"a": 12.547, "b": 5.716, "c": 5.73, "beta": 116.69}, "sites": [["Cu", "4c", 0.2502, 0, 0.2793], ["Hg", "2a", 0, 0.4961, 0], ["Sn", "2b", 0, 0.0124, 0.5], ["Se", "4c", 0.1445, 0.7621, 0.8853], ["S", "4c", 0.1389, 0.2444, 0.3974]], "relaxed_in": "r²SCAN", "starting_structure": "a calculated one from the Open Quantum Materials Database"}, "ground_state": {"method": "r²SCAN", "program": "dft", "energy_above_hull_meV_per_atom": 20, "magnetic_order": "none"}, "notes_on_the_results": {"notes": ["The bands are r²SCAN's, corrected by a fit to HSE06's own levels at 52 k-points. Near the edges the fit misses a point that is left out of it by about 15 meV, on average.", "The bands have a gap of 0.49 eV, against next to no gap or overlap in r²SCAN with spin–orbit coupling. HSE06 was made self-consistent on a thin k-mesh, which can widen a narrow gap by about 0.05 eV.", "Within 0.3 eV of their bottom, the conduction bands have minima at Γ (one valley). Near the valence band's top the fit misses one of HSE06's own levels by 35 meV.", "If the real crystal has a gap, even HSE06 may leave it too narrow or closed, since the structure was relaxed without one, which can move the bonds that set it.", "The undoped crystal's own electrons and holes change the coefficient by 10 μV/K or more up to 10¹⁸ per cm³ at 900 K, and the second set's often at heavier doping and lower temperature too. Those values hang on the gap, and on giving electrons and holes the same relaxation time.", "A null Seebeck coefficient at one doping is where the Fermi level would lie over 0.5 eV beyond the gap, which wasn't calculated.", "The highest power factor is sought among the dopings of 10¹⁷ to 10²¹ per cm³ that give the coefficient the carriers' own sign, and leave the Fermi level within 0.5 eV of the gap. At 900 K it is still rising at one of those limits. At 900 K its coefficient is under 100 μV/K in size, so the carriers' own conduction of heat would leave a poor thermoelectric."]}, "run_times": {"this_property": ["r²SCAN+SOC single point with band energies, 9 runs (8 atoms, 288 k-points): from 38 s (bands at 10 k-points) to 95 s (bands at 81 k-points) on 16 vCPUs (AMD EPYC), summing to 9.1 min.", "Gaussian-process model of a hybrid's correction to the bands, 4 runs: 2 to 3 s each on 4 vCPUs (AMD EPYC), summing to 10 s.", "HSE06+SOC single point with band energies, 3 runs (8 atoms, 3×3×3 k-mesh, light settings): from 2.4 min (bands at 12 k-points) to 4.0 min (bands at 18 k-points) on 16 vCPUs (AMD EPYC), summing to 9.0 min.", "BoltzTraP2, band interpolation and Boltzmann transport (8 atoms, 10 bands, 408 irreducible k-points): 22 s on 4 vCPUs (AMD EPYC).", "BoltzTraP2, band interpolation and search for valleys (8 atoms, 10 bands, 408 irreducible k-points): 19 s on 4 vCPUs (AMD EPYC).", "Together these used 4.9 vCPU-hours."]}}